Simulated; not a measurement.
{"step": "Mo((CH3)3CNH)((CH3)3CN)(NH2)* → Mo((CH3)3CN)2(NH2)* + H*", "face": "β-Mo₂N(001)", "about": "Part of a network of reactions for the thermal atomic layer deposition of Mo2N on itself. The slab was cut from the crystal at rev-vdW-DF2's lattice (a = 4.244, c = 7.987 Å), and is 10.3 Å thick, with its lowest 67% of atoms held and Mo and N outermost. In rev-vdW-DF2 it had the lowest surface energy of 12 endings with the film's own formula, of 8 low-index faces that aren't polar, each in its smallest cell. In rev-vdW-DF2's tests of this slab with Cl, CO and an adatom, a finer k-mesh than the energies' moved an energy of adsorption by up to 0.03 eV (1.3%), a wider cell (where the site was the same) by 0.01 eV (0.4%), and more held layers by 0.01 eV (0.6%), where the percentages are of those energies' mean size. In rev-vdW-DF2 3.5% of the bulk crystal's phonon modes are imaginary, down to 125i cm⁻¹, so it may distort, though this slab didn't. By that functional's static energies this ending would take up more N wherever the film is stable, so a lone fragment here binds to a face that would probably be partly covered. Vibrations are taken on a rigid slab, so by the reduced mass the stretch of a bond to one of its N, other than H's, can be a quarter or more too low. The film is taken to be this form of the crystal, though it may grow in another, or be amorphous.", "method": "Plane-wave PAW DFT in our DFT code. rev-vdW-DF2 made the structures and vibrations, from starts that learned potentials proposed, and r²SCAN+rVV10, optB88-vdW and RPBE are single points on those structures. optB88-vdW is close kin to rev-vdW-DF2, so their agreement shows little, and RPBE has no dispersion, so it binds large fragments too weakly. A star marks what is adsorbed. Each fragment is alone in its cell on a clean face, where a film that grows is crowded and rough. Energies are electronic, with no zero-point energy unless they say so. The slab is Mo108N54, with its lowest 108 atoms held, in a cell of 1.62 nm² by 30 Å, with a dipole correction. Its k-mesh is 2×2 shifted for structures and 2×2 shifted for energies, which are extrapolated from a Gaussian smearing of 0.2 eV. Each energy had a search for lower electronic states. rev-vdW-DF2's also tested for a magnet, and the other methods have spin only where it found one. Wavenumbers are with the slab held still, so by the reduced mass the stretch of a bond to one of its atoms is too low, by up to about half where that atom is much the lighter. Reactants and products are each at their lowest found, and apart, from runs that aren't among those timed here. Atoms count as bonded within 1.22 times the sum of their covalent radii plus 0.1 Å, and hollows of different stacking aren't told apart.", "search": "The learned potential PET-MAD began 18 scans and 40 guesses with the bonds half made, and refined the lowest, which it also tried at 24 other places. Another learned potential climbed from 32 copies of the lowest tops. DFT tried 4 of the lowest paths, and a lower one may exist. Moves between sites and conformers are taken to be faster than the step. One calculator jumped between all these structures, which is the likely cause of any warning on its trajectory's energy.", "known_errors": ["Against 15 barriers of small molecules on Ru, Rh, Ir and NiAl, derived from measurements (three are those of functionals that match molecular beams, one of them RPBE), the mean absolute error was 0.41 eV (46% of the mean size) in rev-vdW-DF2, 0.50 (55%) in r²SCAN+rVV10, 0.35 (39%) in optB88-vdW and 0.16 (18%) in RPBE. On average rev-vdW-DF2 put the 7 from the gas 0.56 eV (77%) too low, the 5 splittings on the surface 0.29 eV (31%) too low and the 3 recombinations 0.28 eV (22%) too high. In rev-vdW-DF2, 29 differences between them of over 0.2 eV (0.87 on average) were 58% off, and 86% had the right sign. So rev-vdW-DF2 missed our pass mark (0.2 eV and 25%, with differences under 50% off and 85% right in sign). RPBE met it. Trends between faces are barely tested. No measured case had a halogen, a precursor or a large ligand, or was on Mo or a silicide.", "In all 26 whole reactions that were checked against tabulated enthalpies (of metal halides, carbonyls and RuO₄), all four methods put the way from the gaseous precursor to the film too far uphill, by a mean 1.6 to 1.9 eV a molecule (47% to 57% of the mean size). Their spread doesn't show this error, and how it's shared among the steps is unknown.", "A random 162 steps were searched again on PET-MAD alone, about three times as hard and from another seed. In rev-vdW-DF2 its top was over 0.1 eV lower (about 14% of a typical barrier) in 24, and that much higher in 11. Only 10 of the lower ones were converged saddles that lead to the products, and those were at most 0.5 eV lower.", "As a test of the program alone, VASP made r²SCAN+rVV10 single points on the same structures for 1099 steps of smaller fragments without spin. Its barriers differed from our DFT code's by a mean 0.004 eV (0.6% of their mean size), and by at most 0.03."], "outcome": "The top is a saddle that was converged on DFT's forces, with a negative curvature along its mode. DFT relaxations from its two sides gave the structures before and after it. Those could stop at 0.05 eV/Å, so either may be a shelf and no true minimum.", "top_above_the_reactants_eV": {"rev-vdW-DF2": 0.79, "r²SCAN+rVV10": 0.83, "optB88-vdW": 0.8, "RPBE": 0.71, "range": "0.12 eV, 15% of their mean size (0.04 eV without RPBE)"}, "reaction_energy_eV": {"rev-vdW-DF2": -0.29, "r²SCAN+rVV10": -0.23, "optB88-vdW": -0.27, "RPBE": -0.26, "range": "0.06 eV, 23% of their mean size (0.06 eV without RPBE)", "signs": "agree"}, "rates": {"about": "By transition-state theory, at kT/h over the highest in free energy of the top and the two sides, with no tunnelling, diffusion or count of equivalent paths. Where two fragments meet, a constant is per site, and is to be multiplied by both coverages. The adsorbate's atoms vibrate harmonically on a rigid slab, with imaginary modes and those under 50 cm⁻¹ raised to that, which understates the entropy of what is loosely bound.", "°C": [200, 300, 400], "forward": {"rev-vdW-DF2_zero_point_change_to_the_top_eV": -0.21, "rev-vdW-DF2_prefactor_over_the_top_at_300_°C_per_s": "3.9e+13", "log10_rate_constant_per_s": {"rev-vdW-DF2": [7.4, 8.5, 9.4], "r²SCAN+rVV10": [6.9, 8.2, 9.1], "optB88-vdW": [7.2, 8.4, 9.2], "RPBE": [8.1, 9.2, 9.9], "range": [1.2, 1.0, 0.8], "range_without_RPBE": [0.5, 0.3, 0.3]}}, "backward": {"rev-vdW-DF2_zero_point_change_to_the_top_eV": 0.01, "rev-vdW-DF2_prefactor_over_the_top_at_300_°C_per_s": "2.1e+13", "log10_rate_constant_per_s": {"rev-vdW-DF2": [1.7, 3.8, 5.2], "r²SCAN+rVV10": [1.9, 3.9, 5.3], "optB88-vdW": [1.8, 3.8, 5.2], "RPBE": [2.8, 4.7, 6.0], "range": [1.1, 0.9, 0.8], "range_without_RPBE": [0.2, 0.1, 0.1]}}}, "in_rev-vdW-DF2": {"apart": {"Mo((CH3)3CNH)((CH3)3CN)(NH2)*": "Mo to 4 Mo; N to 1 Mo (×3)", "Mo((CH3)3CN)2(NH2)*": "Mo to 4 Mo; N to 1 Mo (×3)", "H*": "H to 4 Mo"}, "along_the_path": {"before": {"eV_against_the_top_on_the_structures_mesh": -0.67, "parting_N15–H16_Å": 1.03, "bonded": "Mo to 4 Mo; N to 1 Mo (×3)"}, "top": {"eV_against_the_top_on_the_structures_mesh": 0.0, "parting_N15–H16_Å": 1.36, "bonded": "Mo to 4 Mo; N to 1 Mo (×3)"}, "after": {"eV_against_the_top_on_the_structures_mesh": -1.63, "parting_N15–H16_Å": 2.7, "bonded": "Mo to 4 Mo; N to 1 Mo (×3); H to 1 Mo"}}, "at_the_top": {"bonds_to_the_slab_Å": {"Mo1–Mo(s)": [2.74, 2.74, 2.74, 2.89], "N15–Mo(s)": [2.05], "N30–Mo(s)": [2.08], "N31–Mo(s)": [2.15]}, "own_bonds_Å": {"C2–C6": 1.54, "C6–C7": 1.54, "C6–C11": 1.53, "Mo1–N15": 2.08, "C6–N15": 1.47, "Mo1–H16": 1.85, "C17–C21": 1.54, "C21–C22": 1.54, "C21–C26": 1.54, "Mo1–N30": 1.89, "C21–N30": 1.46, "Mo1–N31": 2.17}, "bader_charge_e": -0.97, "bader_charges_e": {"Mo1": 1.09, "C2": 0.01, "C6": 0.38, "C7": -0.01, "C11": 0.02, "N15": -1.08, "C17": 0.01, "C21": 0.38, "C22": 0.01, "C26": 0.0, "N30": -1.12, "N31": -1.17}, "work_function_eV": {"clean": 4.16, "with_it": 3.29}, "d_band_centre_of_the_bonded_atoms_when_clean_eV": -0.31, "largest_move_of_a_slab_atom_Å": 0.14, "wavenumbers_cm-1": "1355i 51 59 67 75 81 87 117 136 172 180 198 208 217 236 241 248 258 282 285 289 321 330 352 355 358 386 387 456 487 498 511 526 565 594 613 660 703 766 774 850 873 878 891 894 920 921 962 982 984 1007 1010 1016 1152 1161 1185 1189 1193 1199 1290 1295 1317 1321 1349 1352 1404 1406 1413 1417 1424 1427 1429 1435 1440 1442 1452 1457 1470 1622 2760 2783 2845 2864 2923 2926 2958 2960 2962 2964 2988 2993 2998 3001 3006 3006 3008 3013 3334 3433", "structure_Å": "Mo1 0.00 0.00 1.63; C2 -2.15 -0.58 4.24; H3 -1.48 0.28 4.42; H4 -2.80 -0.69 5.12; H5 -1.54 -1.49 4.15; C6 -2.98 -0.35 2.96; C7 -3.91 -1.56 2.74; H8 -3.33 -2.47 2.53; H9 -4.59 -1.32 1.89; H10 -4.56 -1.75 3.61; C11 -3.82 0.93 3.11; H12 -4.43 1.08 2.20; H13 -3.18 1.81 3.27; H14 -4.51 0.84 3.97; N15 -2.06 -0.19 1.83; H16 -1.30 -1.32 1.77; C17 1.99 -0.32 4.26; H18 1.34 -1.22 4.21; H19 1.35 0.57 4.41; H20 2.64 -0.42 5.15; C21 2.81 -0.19 2.97; C22 3.70 1.06 3.05; H23 4.32 1.13 2.13; H24 4.38 1.01 3.91; H25 3.09 1.97 3.13; C26 3.67 -1.45 2.79; H27 3.05 -2.34 2.62; H28 4.31 -1.63 3.67; H29 4.37 -1.29 1.93; N30 1.88 -0.07 1.85; N31 -0.22 2.14 1.96; H32 0.54 2.62 2.44; H33 -1.11 2.49 2.32; Mo(s) -2.23 -0.01 -0.20; Mo(s) 2.02 0.00 -0.22; Mo(s) -0.11 -2.03 -0.20; Mo(s) -0.12 2.05 -0.18"}}, "notes": ["Whatever has over nine atoms other than H is in a wider cell than the rest. Each energy is taken against its own cell's clean slab."], "doubts": ["Some of these results are doubtful; see the notes after them."], "notes_on_the_results": {"doubts": ["Mo((CH3)3CNH)((CH3)3CN)(NH2)* had the program's warning on its electronic state: density in vacuum.", "Mo((CH3)3CN)2(NH2)* had the program's warning on its electronic state: density in vacuum."]}, "run_times": ["a search for a fragment's poses with the learned potential PET-MAD (195 atoms): 1,765 s on 16 vCPUs (AMD EPYC).", "a search for a step's saddles with the learned potential PET-MAD (195 atoms): 1,844 s on 16 vCPUs (AMD EPYC).", "rev-vdW-DF2 search for a saddle and its ends in our DFT code, with the learned potential PET-MAD choosing the steps, 2 runs (195 atoms): 2,131 to 7,335 s each on 16 vCPUs (AMD EPYC, Intel Xeon).", "rev-vdW-DF2 relaxation of a slab in our DFT code (162 atoms): 446 s on 16 vCPUs (Intel Xeon).", "rev-vdW-DF2 single point on a slab in our DFT code, with a search for lower electronic states, 3 runs (162 to 195 atoms): 199 to 2,103 s each on 16 vCPUs (AMD EPYC, Intel Xeon).", "r²SCAN+rVV10 single point on a slab in our DFT code, with a search for lower electronic states, 2 runs (162 to 195 atoms): 519 to 586 s each on 16 vCPUs (Intel Xeon).", "optB88-vdW single point on a slab in our DFT code, with a search for lower electronic states, 2 runs (162 to 195 atoms): 113 to 121 s each on 16 vCPUs (AMD EPYC, Intel Xeon).", "RPBE single point on a slab in our DFT code, with a search for lower electronic states, 2 runs (162 to 195 atoms): 101 to 105 s each on 16 vCPUs (AMD EPYC, Intel Xeon).", "searches for saddles and their ends with a learned potential, and not DFT (195 atoms): 30 s on one shared H100.", "rev-vdW-DF2 force constants of an adsorbate by finite differences in our DFT code, 6 runs (195 atoms): 1,835 to 6,019 s each on 16 vCPUs (AMD EPYC, Intel Xeon)."]}